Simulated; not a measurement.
{"formula": "Ag2SnSe2", "space_group": "C2/c", "property": "electric field gradients and quadrupole couplings", "method": {"name": "r²SCAN+rVV10", "program": "dft", "known_error": "In our tests on 74 crystals, 83 quadrupole couplings of various elements lay typically 10% from the measured ones, and within 25% four times in five, though small ones can be far off."}, "notes": ["The gradients are for atoms at rest. Vzz is the tensor's principal value of largest size. A site's number counts its element's sites in the structure's order.", "Spin–orbit coupling is left out, which can move the gradients at and beside Sn. In our tests it moved some heavy elements' by next to nothing, and Bi's in Bi₂Se₃ by over half.", "The remaining notes are on the crystal's structure and ground state.", "r²SCAN+rVV10 puts Cu's and Ag's filled d levels too high, so such a compound's gap is typically 0.6 to 1.1 eV too narrow, and can close."], "caution": "Some of these results are doubtful; see the notes after them.", "structure": {"cell": {"a": 8.434, "b": 12.819, "c": 5.912, "beta": 130.03}, "sites": [["Ag", "8f", 0.1839, 0.0373, 0.0605], ["Sn", "4e", 0, 0.3623, 0.25], ["Se", "4e", 0, 0.1395, 0.25], ["Se", "4e", 0, 0.6464, 0.25]], "relaxed_in": "r²SCAN+rVV10", "starting_structure": "a calculated one from the Alexandria database"}, "values": {"sites": {"Ag": {"Vzz_1e21_V_per_m2": 11.9, "asymmetry": 0.79, "Vzz_axis": "at 90° to its shortest bond (to Se)"}, "Sn": {"Vzz_1e21_V_per_m2": -9.74, "asymmetry": 0.59}, "Se1": {"Vzz_1e21_V_per_m2": 16.4, "asymmetry": 0.76}, "Se2": {"Vzz_1e21_V_per_m2": 6.48, "asymmetry": 0.42}}}, "ground_state": {"method": "r²SCAN+rVV10", "program": "dft", "energy_above_hull_meV_per_atom": 164, "magnetic_order": "none"}, "notes_on_the_results": {"notes": ["By Löwdin's projections, Ag's d orbitals hold 9.85 electrons, and dxy + dx²−y² − (dxz + dyz)/2 − dz² is −0.03, with z along the axis of Vzz. These counts move charge from anions to cations, so they compare only between sites with like neighbours, and to about 0.03 electron. A positive imbalance makes Vzz more positive, but uneven p orbitals, which aren't counted, often outweigh it.", "At Sn, Se1 and Se2, a coarser mesh of k-points may change the gradient by up to a quarter, or by 0.04 × 10²¹ V/m² where it is small."]}, "run_times": {"this_property": ["r²SCAN+rVV10 single point with electric field gradients, 2 runs (10 atoms): 26 s (792 k-points) and 71 s (1,755 k-points) on 16 vCPUs (Intel Xeon).", "r²SCAN+rVV10 single point (10 atoms, 360 k-points): 30 s on 16 vCPUs (Intel Xeon).", "Together these used 34 vCPU-minutes."]}}